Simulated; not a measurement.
{"formula": "Ba2Cu2P2Te2O13", "space_group": "C2/c", "property": "vacancy", "of": {"defect": "Te vacancy", "charge": 0}, "method": {"name": "r²SCAN supercell, relaxed in a fixed cell", "program": "dft", "known_error": "In 25 pure metals the vacancy's energy was 0.3 eV from the measured one on average and up to 1.1 eV off, and five vacancies other than O's in compounds with a gap were 0.2 to 1.1 eV too low; no alloy or metallic compound was checked, and of magnetic compounds only two oxides, whose O vacancies were 0.3 and 0.9 eV too high."}, "notes": ["It is in a ferrimagnetic supercell of 126 atoms that repeats every 11.8 Å.", "In the compound the chemical potential of Te is at most its element's, and wherever it is lower, the vacancy costs less by as much.", "Only the neutral defect was calculated, though in a crystal with a gap a charged one may cost less.", "The values leave out spin–orbit coupling.", "The remaining notes are on the crystal's structure and ground state.", "r²SCAN can choose the wrong magnetic order, or give one to a crystal that really has none."], "caution": "Some of these results are doubtful; see the notes after them.", "structure": {"cell": {"a": 17.657, "b": 7.375, "c": 9.192, "beta": 99.95}, "sites": [["Ba", "8f", 0.1439, 0.1304, 0.6069], ["Cu", "4c", 0.25, 0.25, 0], ["Cu", "4e", 0, 0.1923, 0.25], ["P", "8f", 0.1637, 0.3325, 0.2676], ["Te", "8f", 0.0587, 0.3459, 0.9293], ["O", "4e", 0, 0.7821, 0.25], ["O", "8f", 0.0001, 0.2074, 0.46], ["O", "8f", 0.1109, 0.1679, 0.2879], ["O", "8f", 0.1155, 0.4705, 0.1627], ["O", "8f", 0.1413, 0.1878, 0.9297], ["O", "8f", 0.1962, 0.4131, 0.4177], ["O", "8f", 0.2316, 0.2573, 0.1993]], "relaxed_in": "r²SCAN", "starting_structure": "a measured one from the Crystallography Open Database"}, "values": {"formation_energy_with_its_atom_put_in_its_element_eV": 5.04, "the_same_with_no_atom_moved_eV": 8.72, "element_as": "trigonal Te (space group P3_121)", "change_of_net_moment_muB": 2.0}, "ground_state": {"method": "r²SCAN", "program": "dft", "energy_above_hull_meV_per_atom": 0, "magnetic_order": "ferrimagnetic"}, "notes_on_the_results": {"notes": ["Those differ slightly, which adds to the error of any difference between the runs, and can by itself fail a check.", "Relaxing moves the nearest atoms: 3 O by between 0.79 Å inwards and 0.35 Å outwards. That counts only the distance from the site, and the whole move is up to 1.65 Å. The distances that shorten by 0.4 Å or more, to under 3.6 Å, are 1 O–O from 2.86 to 1.23 Å, 1 Cu–O from 2.72 to 1.99 Å, 1 Cu–O from 3.03 to 2.39 Å, 1 O–Te from 3.11 to 2.66 Å, 1 Cu–P from 3.90 to 3.30 Å, 1 Cu–O from 4.18 to 2.86 Å and 6 more, which may include new bonds.", "The crystal's gap in r²SCAN is 1.68 eV, and the vacancy leaves 4.0 empty states in it, about 0.9 eV above the valence band (from 0.6 to 1.2 eV in this cell). Its filled levels lie up to about 0.1 eV above the valence band.", "Many real oxides, nitrides and halides trap a hole on one or two anions beside a cation's vacancy, and a functional without exact exchange tends to spread it. So such a vacancy's empty levels may lie much deeper in the gap, and nothing here shows that it is a shallow acceptor.", "A learned potential (PET-OMat) gave DFT its first guess. It also pushed the atoms around this vacancy to look for other minima, and the lowest that it reached in that way led DFT to the form that counts. Such a search can miss a still lower one. Ten further starting structures for DFT had a new bond or two between the vacancy's anions, or one anion moved into the empty site. Those gave no clearly lower form. Also relaxed: the same site from a starting structure with bonded anions, 0.19 eV higher (its largest move is O's 1.56 Å and its shortest new contact is O–O at 1.22 Å); the same site from a starting structure with an anion in the empty site, 0.38 eV higher (its largest move is O's 2.18 Å and its shortest new contact is O–O at 1.23 Å); the same site from a starting structure with an anion in the empty site, 0.88 eV higher (its largest move is O's 2.14 Å, its shortest new contact is O–O at 1.42 Å and its highest filled level lies about 0.8 eV above the valence band); the same site from a starting structure with bonded anions, 1.32 eV higher; the same site from a starting structure with bonded anions, 1.37 eV higher; the same site from the undistorted crystal, 1.90 eV higher; the same site from a starting structure with bonded anions, 1.99 eV higher; the same site from a starting structure with an anion in the empty site, 2.08 eV higher; the same site from a starting structure with bonded anions, 2.27 eV higher; the same site from a starting structure with bonded anions, 2.33 eV higher.", "The remaining notes are on the crystal's structure and ground state.", "Its opposed Cu moments are equal, as in an antiferromagnet, and it counts as ferrimagnetic only because no symmetry relates their sites.", "Without a U, the gap in r²SCAN of a compound with moments on an open d shell can be several times too narrow."]}, "run_times": {"this_property": ["The learned potential PET-OMat, relaxations of a supercell with a vacancy (125 atoms, 1 defect position): 6.2 min on 16 vCPUs (AMD EPYC).", "r²SCAN relaxation in a fixed cell, 12 runs (4 k-points, spin-polarised): from 3.2 min (126 atoms, 7 steps) to 12 min (125 atoms, 29 steps) on 16 vCPUs (Intel Xeon), summing to 96 min.", "r²SCAN single point, 6 runs (spin-polarised): from 45 s (42 atoms, 12 k-points) to 4.7 min (125 atoms, 12 k-points) on 16 vCPUs (Intel Xeon), summing to 16 min.", "r²SCAN relaxation in a fixed cell, with its SCF unconverged (125 atoms, 4 k-points, spin-polarised, 7 steps): 1.7 h on 16 vCPUs (Intel Xeon).", "r²SCAN relaxation in a fixed cell (125 atoms, 4 k-points, spin-polarised, 23 steps): 3.7 h on 32 vCPUs (Intel Xeon).", "Together these used 176 vCPU-hours.", "Its runs, timed or not, include those on the perfect crystal, but not any shared ones behind its element's energy."]}}